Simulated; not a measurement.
{"formula": "Ca4Pd2Ag", "space_group": "Cm", "property": "Bader charges", "method": {"name": "r²SCAN, with Bader's analysis of the density", "program": "our DFT code", "known_error": "In our tests on over 100 crystals, our DFT code's and VASP's mean charges of an element differed by 0.01 e in the median, and by about 0.3 e at most, in perchlorates, where our DFT code's match a calculation with all the electrons."}, "notes": ["Sites are numbered by element in the order of the structure's list, and are given only where an element's atoms differ by 0.05 e or more.", "A Bader charge is not an oxidation state: in a salt it's usually smaller, and in an alloy it also counts how the atoms share the space.", "Our own script averages the atoms' charges, and gives any maximum of the density on a bond between two like atoms of a non-metal or metalloid to those atoms.", "Electrons between the atoms, as in an electride, count as an atom's unless the density has a maximum there."], "values": {"mean_charges_e": {"Ca": 1.28, "Pd": -1.82, "Ag": -1.49}, "charges_of_unlike_sites_e": {"Ca1": 1.28, "Ca2": 1.29, "Ca3": 1.26, "Ca4": 1.28, "Ca5": 1.25, "Ca6": 1.33, "Pd1": -2.14, "Pd2": -1.62, "Pd3": -1.76, "Ag1": -1.75, "Ag2": -1.23}, "mean_basin_volumes_Å3": {"Ca": 17.4, "Pd": 40.0, "Ag": 42.4}}, "structure": {"cell": {"a": 11.646, "b": 8.964, "c": 7.807, "beta": 109.57}, "sites": [["Ca", "2a", 0, 0, 0], ["Ca", "2a", 0.0049, 0, 0.5103], ["Ca", "2a", 0.4886, 0, 0.9906], ["Ca", "2a", 0.4943, 0, 0.5097], ["Ca", "4b", 0.2633, 0.2358, 0.1401], ["Ca", "4b", 0.2769, 0.2399, 0.6434], ["Pd", "2a", 0.2167, 0, 0.3645], ["Pd", "2a", 0.2132, 0, 0.863], ["Pd", "4b", 0.0566, 0.2511, 0.7831], ["Ag", "2a", 0.7125, 0, 0.3578], ["Ag", "2a", 0.7136, 0, 0.8677]], "relaxed_in": "r²SCAN", "starting_structure": "a calculated one from the Alexandria database"}, "ground_state": {"method": "r²SCAN", "program": "our DFT code", "energy_above_hull_meV_per_atom": 43, "magnetic_order": "none"}, "run_times": {"this_property": ["Our DFT code, r²SCAN single point with Bader charges (14 atoms, 245 k-points): 41 s on 16 vCPUs (Intel Xeon)."]}}